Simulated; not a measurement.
{"formula": "CaNi2SiAs", "space_group": "I4mm", "property": "orbital make-up of the electronic states", "method": {"name": "r²SCAN, with Löwdin's projections of the states", "program": "our DFT code", "known_error": "In our tests on 61 crystals, our DFT code and VASP agreed within 0.05 eV on a centre and 1 point on a share nine times in ten, but another choice of orbitals often changes a share by 10 to 60% of itself, and typically moves a centre by 0.1 eV, or by 0.3 for an early metal's d and 0.7 for a metal's p."}, "notes": ["Our DFT code projects the states on free atoms' orbitals, made orthogonal by Löwdin's method, and our own script averages over energy, so counts and shares are approximate.", "A shell's centre is the mean energy of the middle 80% of its filled states, over all its element's atoms, and its marks are the means around their 10% and 90% points. Its count includes its share of the bonds, so a formally empty shell has one too.", "Energies are from the Fermi level, and states are counted down to −12 eV, or −17 for Si 3p, As 4s and As 4p. A shell may have gaps between its marks, so its centre is a mean and needn't be a level. Weight in a distant band can pull a mark far out, and the centre too.", "Densities of states are of both spins, and are converged to about 5%, except beside narrow peaks and in dips. Those at the Fermi level are averaged over about 0.1 eV, so beside a steep edge they take in its tail.", "The rest of the states lies in shells that aren't named, such as most elements' outer s, or in no orbital, as between the atoms. Most metals' empty p shells aren't projected on, so their neighbours' counts and shares take in part of that weight.", "The empty d shell of Ca is projected on for the shares, and not for the counts.", "The d shell of Ca is wide enough to take in part of the neighbours' states, so its weight at the Fermi level can be too high."], "values": {"filled_shells": {"Ni 3d": {"electrons_per_atom": 8.9, "centre_eV": -2.17, "lower_mark_eV": -3.8, "upper_mark_eV": -0.8}, "Si 3p": {"electrons_per_atom": 3.2, "centre_eV": -3.66, "lower_mark_eV": -6.5, "upper_mark_eV": -1.0}, "As 4s": {"electrons_per_atom": 1.7, "centre_eV": -11.99, "lower_mark_eV": -12.8, "upper_mark_eV": -6.3}, "As 4p": {"electrons_per_atom": 4.1, "centre_eV": -4.17, "lower_mark_eV": -6.5, "upper_mark_eV": -1.1}}, "states_at_the_fermi_level_per_eV_per_atom": 0.61, "mean_states_per_eV_per_atom_in_ranges_from_the_fermi_level": {"−1.5 to 0 eV": 0.72, "−0.3 to 0 eV": 0.7, "0 to 0.3 eV": 0.48, "0 to 1.5 eV": 0.32}, "shares_at_the_fermi_level_percent": {"Ni 3d": 53, "As 4p": 14, "Si 3p": 12, "Ca 3d": 12, "As 4s": 1, "the rest": 8}, "states_at_the_fermi_level_per_eV_per_atom_of_its_element": {"Ca 3d": 0.37, "Ni 3d": 0.81, "Si 3p": 0.38, "As 4s": 0.037, "As 4p": 0.42}}, "structure": {"cell": {"a": 3.992, "c": 9.776}, "sites": [["Ca", "2a", 0, 0, 0], ["Ni", "4b", 0, 0.5, 0.246], ["Si", "2a", 0, 0, 0.6335], ["As", "2a", 0, 0, 0.3761]], "relaxed_in": "r²SCAN", "starting_structure": "a calculated one from the Open Quantum Materials Database"}, "ground_state": {"method": "r²SCAN", "program": "our DFT code", "energy_above_hull_meV_per_atom": 118, "magnetic_order": "none"}, "notes_on_the_results": {"notes": ["Within 1.5 eV of the Fermi level the density of states, per eV and atom and averaged over about 0.1 eV, is highest (0.93) at −1.25 eV. Within 1.5 eV of the Fermi level it is lowest (0.19) at the upper end of that range."]}, "run_times": {"this_property": ["Our DFT code, r²SCAN single point with density of states, 2 runs (5 atoms, 10×10×10 k-mesh, 18×18×18 k-mesh for the density of states): 76 to 77 s each on 4 vCPUs (Intel Xeon).", "Of these, the runs added for the analysis of the shells (methods run: r²SCAN) used 5.1 vCPU-minutes.", "Of these, the runs added for the analysis of the Fermi level (methods run: r²SCAN) used 5.1 vCPU-minutes.", "A calculation may also rest on runs that weren't added for it."]}}